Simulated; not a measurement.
{"formula": "Ca2LaY", "space_group": "P4mm", "property": "optical response and colour of a metal", "method": {"name": "r²SCAN", "program": "dft", "known_error": "In our tests on 21 metals, its reflectance near 633 nm missed the measured one by 4 percentage points in the median, but by 19 to 28 in copper, TiN and AuAl₂, and in an earlier test by 38 in VN."}, "notes": ["The spectrum is that of independent particles, without local fields or spin–orbit coupling. The free electrons' damping isn't calculated, but taken as 0.1 eV. The transitions between bands are smeared by 0.1 eV, and their lifetimes, which would smooth peaks and dips, are left out.", "A reflectance is a flat surface's at normal incidence, and the colour is that of its mirror reflection in daylight. They and ε are means over polarisations. The film is free-standing and has that mean ε, and the sunlight is AM1.5G. The sphere is far smaller than the wavelength, and a value for a range is a mean over photon energy.", "These are the figures of the magnetic order that is given, and can change much with that order. The plasma energy and colour can be far off if the moments are false. r²SCAN misplaces the f levels of La, so the transitions from or to them are unreliable.", "The lowest plasmon is taken as the first energy at which ε₁ rises through zero with an ε₂ under 2, or under 5 if that zero is sharp. The strongest peak of energy loss can lie far higher. Over 8 eV ε₁ often grazes zero, so the plasmon can be many eV wide, and another zero could have counted. Its energy hasn't been tested against measurement.", "The remaining notes are on the crystal's structure and ground state.", "r²SCAN can give a metal moments that are too large, or that the real one lacks, and can choose the wrong order."], "structure": {"cell": {"a": 3.765, "c": 11.112}, "sites": [["Ca", "1a", 0, 0, 0], ["Ca", "1b", 0.5, 0.5, 0.27], ["La", "1a", 0, 0, 0.5296], ["Y", "1b", 0.5, 0.5, 0.752]], "relaxed_in": "r²SCAN", "starting_structure": "a calculated one from the Alexandria database"}, "values": {"unscreened_plasma_energy_of_free_electrons_eV": 1.97, "least_unscreened_plasma_energy_over_polarisations_eV": 1.43, "polarisation_of_plasmon_and_onset": "across c", "lowest_plasmon_eV": 9.66, "interband_onset_eV": null, "reflectance_percent": {"450 nm": 62, "550 nm": 63, "633 nm": 61, "650 nm": 61}, "permittivity_at_633_nm": {"ε1": -7.7, "ε2": 14}, "interband_ε2": {"0.5 eV": 75, "0.75 eV": 56, "1 eV": 35, "1.25 eV": 30, "1.5 eV": 22, "2 eV": 14, "3 eV": 4.3, "5 eV": 2.3}, "plasmonic_quality_−ε1/ε2_at_633_nm": 0.54, "colour_CIELAB": {"L*": 83, "a*": -1, "b*": 0, "C*": 1}, "sunlight_absorbed_by_an_opaque_piece_percent": 37, "daylight_through_a_10_nm_film_percent": 34, "width_of_hyperbolic_range_eV": 0.0, "absorption_of_a_small_sphere_in_water_um2_per_um3": {"400 to 700 nm": 33, "700 to 1350 nm": 5.7}, "mean_interband_ε2_from_800_to_2500_nm": 41}, "ground_state": {"method": "r²SCAN", "program": "dft", "energy_above_hull_meV_per_atom": 47, "magnetic_order": "ferromagnetic"}, "notes_on_the_results": {"notes": ["The free electrons' plasma energy is 1.97 eV (2.2 across c and 1.4 along c). The plasmon is given for light polarised across c, where the crystal conducts best. That polarisation's ε₁ first rises through zero at 0.19 eV, but with an ε₂ of 103 that is too damped to count as a plasmon. The lowest zero that is sharp, or has little loss, is the plasmon at 9.66 eV.", "Up to 8 eV, the mean ε₂ of the transitions between bands has local peaks of 76 at 0.5 eV and 3.6 at 6.5 eV. For light polarised across c, the ε₂ of the transitions between bands is already over 1 at 0.3 eV, the lowest energy that is looked at, so no onset is given. A clear window, in which it stays under 1 just above the plasmon, is looked for only where the plasmon lies under 5 eV.", "At 633 nm, depending on the polarisation, it reflects 60% across c and 63% along c, a contrast of 3 points.", "Between 0.5 and 5 eV, a small sphere of it in water absorbs with its most prominent peak at 4.24 eV, where its cross-section for each volume is 123 μm² per μm³ and ε is −2.2 + 2.7i for the polarisation that absorbs most. The sphere's plasmon needs ε₁ near −3.5 and a small ε₂.", "From 0.63 eV to 1.19 eV, ε₁ is negative for one polarisation and positive for another. But to count as hyperbolic it has to be larger in size than ε₂ in both, and no such range is 0.05 eV wide. Within that stretch it comes nearest at 0.77 eV, where ε is −11 + 60i across c and 8.7 + 46i along c."]}, "run_times": {"this_property": ["r²SCAN single point with independent-particle optics (4 atoms, 1,296 k-points, 324-point k-mesh for the optics, 91 bands, k·p interpolation between the k-points, spin-polarised): 2.7 min on 4 vCPUs (AMD EPYC)."]}}